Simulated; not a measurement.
{"formula": "Ti4V3Mn5", "space_group": "Amm2", "property": "magnetocrystalline anisotropy and orbital moments", "method": {"name": "r²SCAN with spin–orbit coupling, in the projected form, by second variation, summed by tetrahedra, without the spins' canting", "program": "dft", "known_error": "On 20 ferromagnetic metals in our tests, given their measured structures and orders, it had the measured easy direction for 16 and the anisotropy constant within a factor of two for 10, but another order can reverse its sign. r²SCAN has no unique form for spins that can tilt. On 60 random magnets with small cells, in the DFT code but with smearing, older PAW data and coarser k-meshes, the spin–orbit part in its multicollinear form, which we trust less, differed from the projected form's by a median of 21%, and had the other sign for 6."}, "notes": ["The anisotropy field is 2K/M, the magnetic hardness is √(K/μ₀M²), and the bound on the energy product is for a coercivity as large as that field.", "The anisotropy is for 0 K, and includes the dipolar energy. We haven't tested the orbital moments against measurements.", "The remaining notes are on the crystal's structure and ground state.", "r²SCAN can give a metal moments that are too large, or that the real one lacks, and can choose the wrong order."], "values": {"anisotropy_constant_MJ_per_m3": 0.25, "anisotropy_energy_meV_per_magnetic_atom": 0.034, "easy_axis": "b", "hard_axis": "a", "direction_is_clear_of_the_k_point_error": true, "anisotropy_field_T": 2.3, "magnetic_hardness_parameter": 2.03, "bound_on_the_energy_product_kJ_per_m3": 15, "spin_magnetisation_T": 0.28, "orbital_moments_μB": {"spins along b": {"Ti1": -0.011, "Ti2": -0.012, "V1": -0.01, "V2": -0.016, "Mn1": 0.006, "Mn2": 0.005, "Mn3": 0.005}, "spins along c": {"Ti1": -0.01, "Ti2": -0.01, "V1": -0.006, "V2": -0.014, "Mn1": 0.003, "Mn2": 0.007, "Mn3": 0.006}}}, "structure": {"cell": {"a": 7.693, "b": 5.115, "c": 8.643}, "sites": [["Ti", "4c", 0.1922, 0, 0], ["Ti", "4c", 0.3173, 0, 0.3319], ["V", "2a", 0, 0, 0.494], ["V", "4c", 0.257, 0, 0.6683], ["Mn", "2b", 0.5, 0, 0.8374], ["Mn", "4d", 0, 0.2454, 0.2512], ["Mn", "4e", 0.5, 0.2425, 0.0796]], "relaxed_in": "r²SCAN", "starting_structure": "a calculated one from the Materials Project"}, "ground_state": {"method": "r²SCAN", "program": "dft", "energy_above_hull_meV_per_atom": 24, "magnetic_order": "ferrimagnetic"}, "notes_on_the_results": {"notes": ["In the calculated order, spins are opposed in all of the Mn1–V2 pairs at 2.37 Å and in all of the Mn3–V2 pairs at 2.41 Å. An element's sites are numbered as they come in the structure. The real crystal's pattern can be another.", "Spin–orbit coupling is added to the collinear state by second variation. In r²SCAN the spin moments within atomic spheres are Ti1 −0.73, Ti2 −0.79, V1 −0.80, V2 −1.24, Mn1 2.22, Mn2 2.55, Mn3 2.39 μB. The magnetic atoms are taken to be those of V1, V2, Mn1, Mn2 and Mn3.", "The easiest direction is b. Spins along c cost 0.0338 meV per magnetic atom more, and along a, the hardest, 0.0605. The barrier between the first two is K = 0.255 MJ/m³, to within about 0.020 from the k-points and how they are summed.", "In meV per magnetic atom, the energy along c less that along b is made of +0.0149 from spin–orbit coupling in second variation with smearing, +0.0009 from removing the smearing and +0.0180 from the dipolar fields between the atoms (without a sample's shape). Half the change in each element's spin–orbit energy is Ti +0.0009, V +0.0001, Mn +0.0141. That splits what two elements cause together equally between them, and would add up to the first part if second order were exact.", "Orbital moments are means over a site's atoms, projected on orthogonalised (Löwdin) atomic orbitals, in second variation, and positive where parallel to the atom's spin.", "The dipolar part is summed over the spin density of the run without spin–orbit coupling. It leaves out each atom's field on itself, taking an atom to be all the points that lie nearest to it. With touching spheres as the atoms, it would be +0.0176 meV per magnetic atom, in place of +0.0180.", "In its projected form, r²SCAN sees the spin density only along the direction that is being tested, so a tilt of the spins away from that direction has no exchange field. Symmetry lets the spins cant when they lie along some of these directions. The projected form leaves out the energy of that canting, which can exceed the whole anisotropy, and reverse its sign.", "The finest k-mesh has 2,048 points. The directions' energies are summed on it by tetrahedra, which have no smearing but converge more slowly with the k-mesh. The density, the spin and orbital moments and the elements' shares have a Gaussian smearing of 0.1 eV. The PAW data and the cutoff, of 528 eV, are the defaults of the DFT code."]}, "run_times": {"this_property": ["r²SCAN single point (12 atoms, 256 k-points, spin-polarised): 87 s on 4 vCPUs (Intel Xeon).", "NumPy and SciPy, dipolar sum over the spin density: 10 s on 4 vCPUs (Intel Xeon).", "r²SCAN single point with force-theorem magnetic anisotropy, continued from the converged state (12 atoms, 256 k-points, 2,048-point k-mesh for the non-self-consistent bands, spin-polarised): 15 min on 4 vCPUs (Intel Xeon).", "Together these used 65 vCPU-minutes."]}}